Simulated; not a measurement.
{"material": "amorphous SiO₂/largely crystalline HfO₂ with an oxide layer of B", "family": "dipole layers between amorphous silica and largely crystalline hafnia", "design": {"dopant": "B", "codopant": null, "share": 50}, "added_cations_1e14_per_cm2": {"B": 7.26}, "method": "Learned potentials made this structure. NEP89 quenched the two films, and PET-MAD relaxed them, and then, with every mass set to 25 u, melted the middle of the stack at 5000 K, held it at 3200 K for 4.5 ps, cooled it to 1400 K in 9 ps and then to 100 K, and relaxed it. r²SCAN at 500 eV (PAW, Γ point, dipole correction) then relaxed it for up to 12 steps, towards 0.12 eV/Å. Atoms tagged 0 stayed where the potentials put them, and those tagged 2 moved as one body. A threshold shift is the vacuum step of a blank, which is the same stack with a layer of HfO₂, less this stack's.", "check_against_measurements": "This method missed its check: for six elements, differences between mean shifts were 0.32 V off, where 0.25 was allowed and predicting no change gives 0.44. That supports a large change's direction, and not its size. The other quantities are unchecked. No measured shift was compared for B.", "limits": "There is no silicon channel, gate metal or fixed charge, and the layer was put at the interface by hand. The potentials have no explicit long-range electrostatics. PET-MAD's energies favour large dipoles more than r²SCAN's do, so it probably exaggerates differences between layers. The slab's free faces can set its gap.", "note": "This is one small glass. Its step scatters by about 0.8 V from glass to glass, so only the mean of many is a prediction. A state's shares are as the DFT code divides it among the atoms, and another division would give other shares.", "caution": "Some of these results are doubtful; see the notes after them.", "zero_of_the_shifts": "The blank only adds HfO₂ to HfO₂, which should shift nothing, yet its vacuum step lies 0.26 ± 0.05 V from that of the stack with no layer, for an unknown cause. So the zero of these shifts is unsure by about that much, and those from the blank were mostly more negative than the measured ones. This layer's mean shift is negative from the blank and positive from the stack with no layer, so the calculation doesn't show which way it moves a threshold.", "threshold_shift_of_all_cells_V": {"mean": -0.07, "standard_error": 0.08, "cells": 127, "mean_from_the_stack_with_no_layer": 0.189}, "r2SCAN": {"vacuum_step_hafnia_less_silica_eV": -1.948, "slab_gap_eV": 4.298, "highest_filled_state_shares": {"O": 0.95, "Si": 0.01, "Hf": 0.03, "B": 0.01}, "lowest_empty_state_shares": {"O": 0.39, "Si": 0.0, "Hf": 0.61, "B": 0.0}, "threshold_shift_V": 0.043, "largest_force_left_eV_per_angstrom": 0.115, "dopants": {"B": {"effective_coordination_number": 3.09, "oxygen_bond_angstrom": 1.383, "share_of_its_oxygens_on_Si": 0.3, "share_of_its_oxygens_on_Hf": 0.65}}, "Si_O_Si_bridges": 42, "oxygens_on_one_Si": 12, "O_O_bonds": 0}, "structure_from_the_learned_potentials": {"cell_angstrom": [10.5, 10.5, 29.0], "elements": "O O O O O Si O Si O O O O Si O Si O Si O Si O O O O Si O Si Si Si O Si O O O Si O Si Si O Si Si O O Si O O Si O Si O O O O O O O Si Si O O O O Si O O O O O O Si O O Si O Hf O O O O Hf Hf O O Hf O O Hf O O Hf O Hf O O O O O Hf O Hf O O O O O O O Hf O O O Hf Hf Hf O O Hf O Hf Hf O O O Hf Hf Hf O O O O O O Hf Hf Hf O O Hf O O O O O O Hf B O B O O O B O B B O B O O O B B O O O", "tags": "00010111010101100110000000010110111000000010110111001100010111111011110112222121121122112121222212112222122121122112121222111122211211121111121211111111111111111111", "positions_angstrom": [[1.98, 3.914, 8.075], [7.871, 2.614, 8.193], [5.545, 5.747, 6.697], [5.182, 8.23, 10.472], [4.013, 0.08, 6.117], [3.168, 0.282, 12.248], [3.269, 4.566, 11.194], [0.139, 5.373, 11.634], [9.98, 6.447, 5.315], [1.39, 2.398, 14.747], [4.756, 4.007, 8.464], [6.306, 1.06, 11.375], [0.583, 4.335, 8.804], [7.296, 9.738, 9.819], [3.985, 8.053, 13.342], [0.914, 9.46, 9.054], [7.845, 2.907, 6.578], [4.745, 1.752, 15.131], [2.486, 9.78, 9.34], [8.814, 4.104, 6.056], [8.344, 1.584, 5.742], [6.611, 7.559, 8.374], [1.002, 4.284, 5.661], [5.262, 9.753, 6.733], [1.362, 9.98, 6.54], [8.335, 0.04, 6.265], [10.143, 5.045, 6.155], [1.223, 0.799, 14.53], [5.351, 8.254, 6.109], [6.93, 6.878, 13.319], [1.799, 0.418, 13.088], [2.798, 0.661, 8.368], [9.346, 6.337, 11.268], [7.687, 0.344, 10.952], [4.095, 9.602, 12.895], [9.176, 7.733, 5.953], [5.084, 4.227, 6.895], [10.095, 8.07, 7.25], [2.203, 3.553, 6.487], [0.196, 9.522, 7.606], [6.27, 3.27, 6.327], [4.989, 9.603, 8.32], [5.416, 2.311, 11.919], [9.394, 0.018, 7.52], [9.619, 4.238, 12.304], [4.449, 4.562, 10.005], [2.123, 1.965, 6.182], [2.935, 5.501, 12.488], [8.679, 1.487, 10.411], [5.445, 3.536, 10.844], [6.756, 10.362, 6.604], [8.835, 9.25, 5.336], [3.449, 5.007, 13.933], [2.956, 7.956, 14.573], [10.26, 2.956, 8.977], [2.582, 0.539, 6.769], [6.294, 7.138, 6.826], [3.075, 8.206, 9.357], [7.734, 7.048, 6.146], [7.558, 6.716, 14.784], [8.088, 4.127, 10.249], [8.351, 5.033, 11.564], [7.038, 5.543, 12.377], [1.321, 5.75, 12.621], [2.715, 10.343, 10.797], [10.331, 5.324, 7.758], [3.933, 1.691, 12.147], [0.825, 5.016, 10.218], [8.733, 2.805, 9.512], [9.738, 0.472, 17.631], [3.7, 4.014, 6.078], [6.094, 8.818, 9.278], [9.695, 2.878, 15.639], [1.821, 7.355, 22.157], [5.319, 0.672, 23.685], [0.071, 0.986, 21.859], [5.318, 3.48, 23.623], [5.356, 7.608, 20.028], [8.822, 2.105, 22.152], [1.937, 8.346, 16.187], [2.211, 6.561, 16.878], [1.819, 0.673, 23.68], [3.098, 9.317, 19.629], [8.267, 9.234, 15.665], [5.323, 8.733, 23.631], [5.322, 7.356, 22.162], [10.181, 0.43, 14.721], [1.497, 10.354, 19.692], [3.572, 10.021, 23.257], [8.645, 4.544, 19.596], [0.073, 10.023, 23.255], [5.449, 7.468, 13.828], [3.571, 0.987, 21.865], [8.822, 5.92, 23.682], [5.316, 5.919, 23.685], [7.075, 8.764, 21.68], [10.037, 0.199, 19.509], [0.071, 6.239, 21.863], [7.376, 3.102, 19.281], [5.365, 9.538, 15.937], [1.82, 5.919, 23.678], [3.571, 6.24, 21.862], [1.817, 3.48, 23.618], [7.07, 6.24, 21.87], [5.063, 6.479, 16.595], [3.564, 3.509, 21.668], [0.068, 4.769, 23.247], [2.244, 7.475, 19.876], [0.071, 8.76, 21.677], [9.051, 1.962, 20.03], [0.064, 3.947, 19.627], [3.567, 4.769, 23.249], [5.32, 2.105, 22.156], [5.382, 2.178, 20.003], [1.159, 5.5, 19.346], [7.072, 10.022, 23.261], [6.688, 0.636, 18.687], [1.82, 2.104, 22.149], [8.693, 0.777, 15.956], [1.824, 8.731, 23.626], [8.82, 3.481, 23.621], [0.066, 3.51, 21.664], [3.655, 3.293, 19.097], [4.084, 0.403, 16.379], [6.786, 9.181, 19.528], [4.94, 10.227, 19.84], [7.069, 3.514, 21.67], [7.071, 0.99, 21.871], [8.823, 8.732, 23.634], [3.279, 3.675, 17.214], [3.178, 9.186, 17.632], [7.069, 4.77, 23.254], [5.366, 6.246, 18.513], [2.786, 5.006, 15.85], [8.15, 2.777, 17.387], [8.826, 0.674, 23.682], [6.428, 7.891, 15.993], [8.742, 9.258, 19.737], [10.457, 3.418, 17.756], [0.912, 4.555, 15.437], [1.88, 2.738, 19.872], [3.58, 8.763, 21.675], [5.832, 4.365, 18.791], [8.822, 7.359, 22.162], [5.958, 1.98, 14.526], [4.3, 1.347, 18.172], [9.408, 3.137, 16.991], [7.09, 1.447, 15.043], [3.516, 5.529, 19.175], [0.013, 8.346, 15.791], [4.125, 7.5, 9.919], [4.375, 6.166, 9.679], [2.305, 6.184, 19.387], [0.502, 3.306, 15.245], [3.512, 7.021, 12.181], [8.514, 8.956, 12.764], [2.192, 0.041, 15.637], [6.015, 2.73, 13.358], [9.46, 8.568, 13.679], [9.436, 8.689, 15.045], [5.352, 0.942, 19.152], [8.549, 10.168, 12.152], [7.488, 8.12, 12.446], [6.827, 7.822, 17.988]]}, "structure_after_r2SCAN": {"cell_angstrom": [10.5, 10.5, 29.0], "elements": "O O O O O Si O Si O O O O Si O Si O Si O Si O O O O Si O Si Si Si O Si O O O Si O Si Si O Si Si O O Si O O Si O Si O O O O O O O Si Si O O O O Si O O O O O O Si O O Si O Hf O O O O Hf Hf O O Hf O O Hf O O Hf O Hf O O O O O Hf O Hf O O O O O O O Hf O O O Hf Hf Hf O O Hf O Hf Hf O O O Hf Hf Hf O O O O O O Hf Hf Hf O O Hf O O O O O O Hf B O B O O O B O B B O B O O O B B O O O", "tags": "00010111010101100110000000010110111000000010110111001100010111111011110112222121121122112121222212112222122121122112121222111122211211121111121211111111111111111111", "positions_angstrom": [[1.98, 3.914, 8.075], [7.871, 2.614, 8.193], [5.545, 5.747, 6.697], [5.192, 8.251, 10.462], [4.013, 0.08, 6.117], [3.212, 0.344, 12.212], [3.295, 4.628, 11.178], [0.182, 5.404, 11.632], [9.98, 6.447, 5.315], [1.463, 2.548, 14.68], [4.756, 4.007, 8.464], [6.31, 1.108, 11.304], [0.583, 4.335, 8.804], [7.312, 9.738, 9.808], [4.049, 8.13, 13.313], [0.914, 9.46, 9.054], [7.845, 2.907, 6.578], [4.837, 1.906, 15.111], [2.484, 9.787, 9.337], [8.814, 4.104, 6.056], [8.344, 1.584, 5.742], [6.611, 7.559, 8.374], [1.002, 4.284, 5.661], [5.262, 9.753, 6.733], [1.362, 9.98, 6.54], [8.335, 0.04, 6.265], [10.143, 5.045, 6.155], [1.294, 0.947, 14.487], [5.351, 8.254, 6.109], [6.995, 6.921, 13.335], [1.851, 0.52, 13.055], [2.798, 0.661, 8.368], [9.372, 6.337, 11.253], [7.687, 0.364, 10.924], [4.153, 9.682, 12.875], [9.176, 7.733, 5.953], [5.084, 4.227, 6.895], [10.095, 8.07, 7.25], [2.203, 3.553, 6.487], [0.196, 9.522, 7.606], [6.27, 3.27, 6.327], [4.989, 9.603, 8.32], [5.455, 2.368, 11.868], [9.394, 0.018, 7.52], [9.686, 4.277, 12.356], [4.464, 4.603, 9.984], [2.123, 1.965, 6.182], [2.982, 5.583, 12.458], [8.71, 1.468, 10.377], [5.48, 3.613, 10.829], [6.756, 10.362, 6.604], [8.835, 9.25, 5.336], [3.522, 5.11, 13.899], [3.033, 8.041, 14.561], [10.26, 2.956, 8.977], [2.582, 0.539, 6.769], [6.294, 7.138, 6.826], [3.075, 8.217, 9.348], [7.734, 7.048, 6.146], [7.617, 6.833, 14.809], [8.126, 4.098, 10.312], [8.401, 5.032, 11.608], [7.105, 5.553, 12.444], [1.372, 5.833, 12.589], [2.734, 10.354, 10.788], [10.331, 5.324, 7.758], [3.972, 1.754, 12.106], [0.843, 5.002, 10.221], [8.742, 2.802, 9.509], [9.863, 0.675, 17.617], [3.7, 4.014, 6.078], [6.106, 8.827, 9.268], [9.788, 3.046, 15.595], [1.919, 7.586, 22.123], [5.416, 0.903, 23.65], [0.168, 1.217, 21.824], [5.415, 3.71, 23.588], [5.443, 7.831, 19.994], [8.92, 2.336, 22.118], [2.019, 8.502, 16.158], [2.28, 6.729, 16.87], [1.916, 0.904, 23.646], [3.214, 9.514, 19.588], [8.346, 9.398, 15.66], [5.42, 8.964, 23.597], [5.42, 7.588, 22.127], [10.253, 0.584, 14.698], [1.615, 10.549, 19.686], [3.67, 10.252, 23.222], [8.735, 4.729, 19.538], [0.17, 10.254, 23.22], [5.516, 7.558, 13.801], [3.668, 1.218, 21.83], [8.919, 6.151, 23.648], [5.414, 6.15, 23.65], [7.173, 8.996, 21.645], [10.156, 0.408, 19.491], [0.168, 6.47, 21.828], [7.466, 3.286, 19.228], [5.43, 9.719, 15.928], [1.917, 6.15, 23.644], [3.668, 6.471, 21.828], [1.915, 3.711, 23.583], [7.168, 6.471, 21.835], [5.146, 6.671, 16.589], [3.662, 3.74, 21.633], [0.166, 5.0, 23.213], [2.352, 7.682, 19.842], [0.168, 8.991, 21.642], [9.169, 2.179, 19.994], [0.154, 4.146, 19.578], [3.664, 5.0, 23.214], [5.417, 2.336, 22.121], [5.465, 2.385, 19.974], [1.267, 5.697, 19.354], [7.17, 10.254, 23.226], [6.798, 0.878, 18.666], [1.917, 2.335, 22.114], [8.786, 0.955, 15.942], [1.922, 8.962, 23.592], [8.917, 3.712, 23.587], [0.163, 3.742, 21.63], [3.739, 3.496, 19.061], [4.146, 0.584, 16.359], [6.884, 9.395, 19.489], [5.046, 10.439, 19.8], [7.166, 3.745, 21.635], [7.169, 1.221, 21.837], [8.92, 8.963, 23.6], [3.34, 3.864, 17.184], [3.251, 9.367, 17.598], [7.167, 5.001, 23.219], [5.469, 6.445, 18.492], [2.87, 5.193, 15.817], [8.255, 2.952, 17.346], [8.923, 0.904, 23.648], [6.517, 8.081, 15.975], [8.834, 9.49, 19.703], [10.549, 3.636, 17.707], [1.008, 4.717, 15.383], [1.969, 2.932, 19.835], [3.677, 8.994, 21.64], [5.934, 4.562, 18.74], [8.92, 7.59, 22.128], [6.046, 2.1, 14.484], [4.401, 1.549, 18.135], [9.51, 3.317, 16.943], [7.185, 1.603, 15.018], [3.619, 5.73, 19.14], [0.095, 8.521, 15.784], [4.137, 7.527, 9.897], [4.396, 6.2, 9.647], [2.41, 6.388, 19.359], [0.592, 3.466, 15.188], [3.556, 7.102, 12.158], [8.549, 9.011, 12.758], [2.269, 0.199, 15.592], [6.097, 2.791, 13.286], [9.503, 8.674, 13.682], [9.511, 8.848, 15.037], [5.447, 1.16, 19.116], [8.512, 10.23, 12.168], [7.574, 8.119, 12.424], [6.92, 8.025, 17.961]]}, "notes_on_the_results": {"known_limit": "The melt's height was fixed by an assumed volume for each oxide, mostly near its crystal's, so the added thickness largely repeats that input, and says little about which volumes suit a glass. Also, the blank's own HfO₂ opens about two Si–O–Si bridges a cell, and leaves about four more oxygens on one Si, so a gain in bridges against the blank needn't mean that a layer makes any. "}, "run_times": ["melt and quench of 2 cells with the learned potential PET-MAD, 64 runs (164 atoms): 2,351 to 4,803 s each on 4 vCPUs (AMD EPYC, Intel Xeon).", "r²SCAN relaxation, 128 runs (164 atoms): 96 to 655 s each on 16 vCPUs (AMD EPYC, Intel Xeon).", "HSE06 single point, 4 runs (164 atoms): 414 to 902 s each on 16 vCPUs (AMD EPYC, Intel Xeon)."]}